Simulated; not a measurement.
{"formula": "CaAg2PbCl8", "space_group": "P2/m", "property": "band gap", "method": {"name": "HSE06, without phonons or spin–orbit coupling", "program": "dft", "known_error": "In our tests HSE06 left no gap in two magnets that are measured to have one of about 1 eV or more."}, "notes": ["The calculation keeps the crystal's symmetry, so it could miss a gap that needs orbitals or charges to order, or atoms to pair.", "The remaining notes are on the crystal's structure and ground state.", "Without a U, r²SCAN+rVV10 can turn an insulating oxide or halide with moments into a metal.", "r²SCAN+rVV10 can give a metal moments that are too large, or that the real one lacks, and can choose the wrong order."], "caution": "The crystal's structure or ground state is in some doubt; see the notes after the results.", "values": {"band_gap_eV": 0.0}, "structure": {"cell": {"a": 6.122, "b": 7.919, "c": 6.443, "beta": 92.8}, "sites": [["Ag", "2i", 0, 0.2491, 0], ["Ca", "1g", 0.5, 0, 0.5], ["Pb", "1h", 0.5, 0.5, 0.5], ["Cl", "2m", 0.2281, 0, 0.1562], ["Cl", "2n", 0.2258, 0.5, 0.1626], ["Cl", "4o", 0.2616, 0.2563, 0.6659]], "relaxed_in": "r²SCAN+rVV10", "starting_structure": "a calculated one from the Alexandria database"}, "ground_state": {"method": "r²SCAN+rVV10", "program": "dft", "energy_above_hull_meV_per_atom": 67, "band_gap_eV": 0.0, "band_gap_with_spin_orbit_eV": 0.0, "magnetic_order": "ferromagnetic", "kind_of_order_is_decided_in_this_method": false}, "notes_on_the_results": {"notes": ["Neither spin has a gap at the Fermi level in HSE06.", "The remaining notes are on the crystal's structure and ground state.", "The magnetic order is undecided, since a rougher run with opposed spins, which are slight within the atomic spheres, ended near or below parallel spins and wasn't followed up."]}, "run_times": {"this_property": ["HSE06 single point with band energies (12 atoms, 54 k-points, bands at 10 k-points, spin-polarised): 53 s on 16 vCPUs (Intel Xeon).", "PBEsol+U single point (12 atoms, 8 k-points, spin-polarised): 7 s on 4 vCPUs (Intel Xeon).", "HSE06 single point (12 atoms, 54 k-points, spin-polarised): 32 s on 16 vCPUs (Intel Xeon).", "Together these used 23 vCPU-minutes."]}}